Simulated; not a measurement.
{"formula": "Cs2OsOCl5", "space_group": "I4mm", "property": "effective masses", "method": {"name": "r²SCAN+rVV10 without spin–orbit coupling or phonons, as the bare bands' conductivity masses, averaged over each edge's carriers at 300 K", "program": "The DFT code and BoltzTraP2 26.3.1"}, "notes": ["A carrier's mass is the harmonic mean over directions.", "The distance to the next band is the least at one k-point, among the states within 0.1 eV of the edge.", "The masses are averaged over magnetic domains.", "Spin–orbit coupling on its heavy atoms can change the masses markedly.", "The moments are held in their order, which a real crystal may have lost at 300 K. Another order, even of nearly the same energy, can halve or double a heavy mass.", "The remaining notes are on the crystal's structure and ground state.", "Without a U, the gap in r²SCAN+rVV10 of a compound with moments on an open d shell can be several times too narrow.", "The magnetic orders were compared without spin–orbit coupling, which is strong on Os, and can change which is lowest.", "r²SCAN+rVV10 can choose the wrong magnetic order, or give one to a crystal that really has none."], "caution": "Some of these results are doubtful; see the notes after them.", "structure": {"cell": {"a": 6.926, "c": 10.507}, "sites": [["Cs", "4b", 0, 0.5, 0], ["Os", "2a", 0, 0, 0.2395], ["O", "2a", 0, 0, 0.0684], ["Cl", "2a", 0, 0, 0.4743], ["Cl", "8c", 0.2392, 0.2392, 0.2478]], "relaxed_in": "r²SCAN+rVV10", "starting_structure": "a calculated one from the Alexandria database"}, "values": {"electron_mass_mₑ": 20, "electron_masses_by_direction_mₑ": {"in the ab plane": 15, "along c": 45}, "electron_density_of_states_mass_mₑ": 12, "effective_density_of_conduction_states_at_300_K_per_cm3": 1.1e+21, "distance_to_the_next_conduction_band_of_its_spin_eV": 1.11, "hole_mass_mₑ": 9.0, "hole_masses_by_direction_mₑ": {"in the ab plane": 13, "along c": 5.6}, "hole_density_of_states_mass_mₑ": 7.9, "effective_density_of_valence_states_at_300_K_per_cm3": 5.6e+20, "distance_to_the_next_valence_band_of_its_spin_eV": 0.0}, "ground_state": {"method": "r²SCAN+rVV10", "program": "dft", "energy_above_hull_meV_per_atom": 37, "magnetic_order": "antiferromagnetic"}, "notes_on_the_results": {"notes": ["The gap of these bands, 0.65 eV, is well under HSE06's, 1.93, so their edges may be other states than the real ones, or have other shapes.", "The magnetic cell is twice as large as the crystal's primitive cell. That folds the bands, so the next band can be the same one, brought from another wavevector."], "on_the_method": {"known_error": "We have no test on magnets or on bands as narrow as its electrons' and holes', whose masses depend strongly on the functional, and whose real carriers often hop as small polarons."}}, "run_times": {"this_property": ["r²SCAN+rVV10 single point with band energies, 6 runs (18 atoms, 72 k-points, spin-polarised): from 25 s (bands at 2 k-points) to 3.5 min (bands at 320 k-points) on 16 vCPUs (Intel Xeon), summing to 7.5 min.", "BoltzTraP2, band interpolation and Boltzmann transport (18 atoms, 6 bands, 142 irreducible k-points): 3 s on 4 vCPUs (Intel Xeon).", "Together these used 2.0 vCPU-hours."]}}